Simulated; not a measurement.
{"formula": "YBi2ScO6", "space_group": "R3", "property": "infrared spectrum", "method": {"name": "r²SCAN, from the harmonic vibrations at Γ and the Born charges", "program": "dft", "known_error": "In our tests of r²SCAN on 200 measured infrared and Raman lines of 41 crystals, half of the frequencies were within 1.6% and nine in ten within 7%, soft ones worst, but no intensity was compared with a measurement."}, "notes": ["By symmetry, the optical modes are 9A + 9E, seen in both Raman and infrared spectra.", "Only a few kinds of bond are examined in naming a mode's motion, so it may also stretch others.", "The lines are at their harmonic, transverse frequencies. Stability away from Γ wasn't calculated. Intensities are areas, averaged over directions and for a mole of the formula as it's written. A relative one has the largest as 100. Brackets give the direction of the field that is absorbed. Only the main shares of the kinetic energy are given.", "r²SCAN can greatly overstate the polar distortion of a salt of Pb or Bi, and the frequencies and the static permittivity may then be well off.", "The values leave out spin–orbit coupling.", "The remaining notes are on the crystal's structure and ground state.", "With spin–orbit coupling a gap in r²SCAN is usually too narrow, so it needn't be nearer the real one than the gap without."], "caution": "Some of these results are doubtful; see the notes after them.", "values": {"infrared_active_lines": 18, "strongest_line_cm-1": 228, "its_intensity_km_per_mol": 2055, "total_intensity_km_per_mol": 10910, "highest_polar_longitudinal_frequency_cm-1": 636, "lines": [{"frequency_cm-1": 76, "symmetry": "E (⊥ c)", "relative_intensity": 11, "raman_active": true, "kinetic_energy": "Bi 87%"}, {"frequency_cm-1": 110, "symmetry": "A (∥ c)", "relative_intensity": 0, "raman_active": true, "kinetic_energy": "Bi 85%"}, {"frequency_cm-1": 142, "symmetry": "E (⊥ c)", "relative_intensity": 47, "raman_active": true, "kinetic_energy": "Bi 39%, O 29%, Y 24%"}, {"frequency_cm-1": 155, "symmetry": "A (∥ c)", "relative_intensity": 29, "raman_active": true, "kinetic_energy": "O 48%, Bi 26%, Y 17%"}, {"frequency_cm-1": 216, "symmetry": "A (∥ c)", "relative_intensity": 26, "raman_active": true, "kinetic_energy": "O 54%, Y 35%"}, {"frequency_cm-1": 228, "symmetry": "E (⊥ c)", "relative_intensity": 100, "raman_active": true, "kinetic_energy": "Y 47%, O 40%"}, {"frequency_cm-1": 244, "symmetry": "A (∥ c)", "relative_intensity": 0, "raman_active": true, "kinetic_energy": "O 94%"}, {"frequency_cm-1": 257, "symmetry": "E (⊥ c)", "relative_intensity": 8, "raman_active": true, "kinetic_energy": "O 94%"}, {"frequency_cm-1": 281, "symmetry": "A (∥ c)", "relative_intensity": 15, "raman_active": true, "kinetic_energy": "O 43%, Sc 28%, Y 18%"}, {"frequency_cm-1": 298, "symmetry": "E (⊥ c)", "relative_intensity": 89, "raman_active": true, "kinetic_energy": "O 50%, Sc 45%"}, {"frequency_cm-1": 327, "symmetry": "E (⊥ c)", "relative_intensity": 9, "raman_active": true, "kinetic_energy": "O 82%, Sc 16%"}, {"frequency_cm-1": 333, "symmetry": "A (∥ c)", "relative_intensity": 83, "raman_active": true, "kinetic_energy": "O 49%, Sc 48%", "motion": "stretches Sc–O"}, {"frequency_cm-1": 371, "symmetry": "E (⊥ c)", "relative_intensity": 31, "raman_active": true, "kinetic_energy": "O 97%"}, {"frequency_cm-1": 440, "symmetry": "E (⊥ c)", "relative_intensity": 52, "raman_active": true, "kinetic_energy": "O 91%", "motion": "stretches Sc–O and Y–O"}, {"frequency_cm-1": 472, "symmetry": "E (⊥ c)", "relative_intensity": 24, "raman_active": true, "kinetic_energy": "O 95%", "motion": "stretches Y–O"}, {"frequency_cm-1": 476, "symmetry": "A (∥ c)", "relative_intensity": 2, "raman_active": true, "kinetic_energy": "O 98%"}, {"frequency_cm-1": 507, "symmetry": "A (∥ c)", "relative_intensity": 3, "raman_active": true, "kinetic_energy": "O 97%", "motion": "stretches Y–O and Sc–O"}, {"frequency_cm-1": 636, "symmetry": "A (∥ c)", "relative_intensity": 0, "raman_active": true, "kinetic_energy": "O 100%", "motion": "stretches Y–O and Sc–O"}]}, "structure": {"cell": {"a": 5.905, "c": 14.752}, "sites": [["Y", "3a", 0, 0, 0], ["Bi", "3a", 0, 0, 0.2152], ["Bi", "3a", 0, 0, 0.7145], ["Sc", "3a", 0, 0, 0.5038], ["O", "9b", 0.0225, 0.4264, 0.7781], ["O", "9b", 0.0486, 0.7603, 0.6078]], "relaxed_in": "r²SCAN", "starting_structure": "a calculated one from the Alexandria database"}, "ground_state": {"method": "r²SCAN", "program": "dft", "energy_above_hull_meV_per_atom": 65, "magnetic_order": "none"}, "notes_on_the_results": {"notes": ["The second strongest line, at 298 cm⁻¹, is 89% as strong as the strongest, so a small error could make them change places.", "The Born charges, as means over directions and each element's atoms, are 3.86 for Y, 4.38 for Bi, 3.80 for Sc and −2.74 for O. A line's dipole needn't follow from the mean Born charges, since their principal values run from −3.51 to −1.63 for O.", "The remaining notes are on the crystal's structure and ground state.", "Without spin–orbit coupling, a wide gap in r²SCAN of an oxide of Bi is typically within about 10% of the measured edge of absorption."]}, "run_times": {"this_property": ["r²SCAN DFPT Γ-point phonons, permittivity and Born charges with their ground state (10 atoms, 4×4×4 k-mesh, further k-points of its own for the field's response): 18 s on 16 vCPUs (AMD EPYC)."]}}